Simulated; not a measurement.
{"material": "amorphous Lu₂Si₂O₇ on 4H-SiC", "family": "amorphous insulators on GaN and silicon carbide", "design": {"channel": "4H-SiC", "host": "Si", "guest": "Lu", "share": 0.5, "nitrogen": 0}, "what": "one periodic stack of amorphous Lu₂Si₂O₇ and 4H-SiC(0001), with two interfaces", "formula": "Lu18C120H24O75Si138", "method": "Quenched from the melt with the learned potential PET-MAD, and partly relaxed in r²SCAN with the channel's inner planes held. The barriers use this stack's line-up, HSE06 edges for the channel, and dielectric-dependent PBE0 edges for the vibrating glass. The channel is two mirrored halves, whose backs are capped with hydrogen and face each other across a gap.", "check_against_measurements": {"summary": "Barriers for holes were compared with 18 photoemission values from three groups, mostly of simple oxides on GaN. A change of insulator within one group's values was 0.63 eV off, against 1.03 eV for predicting no change, but among the metal oxides alone it was hardly better than predicting no change. Barriers for electrons failed the same check (1.6 eV off, no better than no change), and oxynitrides, the interface's own dipole and the other properties are unchecked.", "properties": {"barrier for holes": {"bar": "missed, with an error in a change of 0.63 eV, where 0.5 was allowed and predicting no change gives 1.03", "least_change_taken_as_resolved": "0.65 eV"}}, "failed": {"barrier for electrons": "an error in a change of 1.63 eV, against a bar of 0.50 and 1.60 for predicting no change"}}, "known_limit": "Against 12 measured cases on GaN and SiC, ten of this method's conduction edges were within about 0.8 eV, as often high as low. MgO's was about 3 eV too low, and that of an oxide of Al and Ti 1.5 eV too high. So a change in the barrier for electrons between insulators was no better than predicting none.", "caveats": ["By our own rule, a cell is partly crystallised if its cations' strongest Bragg peak is over half a perfect crystal's. Glassy ones have 0.15 to 0.4 of it, and some lie between.", "The hybrid's gaps of these glasses can miss those of real films by about 2 eV either way. Silica's is 9.9 eV against a measured 8.9 (Afanas'ev and Stesmans, 2000), and MgO's barriers on GaN are 2.3 eV for holes and 0.1 for electrons, against a measured 1.2 and 2.8 (Supardan and colleagues, 2019)."], "against_photoemission": "This very pair wasn't compared. In the check's SiO₂ on 4H-SiC, the insulator's conduction edge over the channel's valence edge is 0.13 eV above one group's measured value, and the barrier for holes is 0.88 eV above one group's measured value. This design may miss by another amount.", "quench_ps": 13.8, "partly_crystallised": false, "strongest_bragg_peak_of_the_cations": 0.341, "barriers_ev": {"electrons": 1.702, "holes": 2.579}, "r2scan_gap_at_one_k_point_ev": 2.78, "largest_force_left_ev_angstrom": 0.121, "structure_from_learned_potential": {"lattice_angstrom": [[9.228, 5.328, 0.0], [-9.228, 5.328, 0.0], [0.0, 0.0, 44.221]], "sites_fractional": [["Si", 0.9993, 0.5059, 0.6198], ["Si", 0.1635, 0.8317, 0.6214], ["Si", 0.0037, 0.0079, 0.6201], ["Si", 0.1633, 0.3332, 0.6197], ["Si", 0.3317, 0.6713, 0.6203], ["Si", 0.3283, 0.1738, 0.6193], ["Si", 0.5004, 0.507, 0.6201], ["Si", 0.6689, 0.8456, 0.6181], ["Si", 0.5037, 0.0035, 0.6183], ["Si", 0.6584, 0.3318, 0.6221], ["Si", 0.828, 0.6721, 0.6202], ["Si", 0.8351, 0.1735, 0.6143], ["C", 0.1649, 0.6693, 0.6051], ["C", 0.3329, 0.0037, 0.6079], ["C", 0.1648, 0.1703, 0.604], ["C", 0.3316, 0.5019, 0.6069], ["C", 0.4996, 0.8365, 0.6044], ["C", 0.4978, 0.3383, 0.606], ["C", 0.6653, 0.6742, 0.6059], ["C", 0.8373, 0.0056, 0.6039], ["C", 0.6653, 0.1714, 0.6042], ["C", 0.8281, 0.5027, 0.6074], ["C", 0.998, 0.836, 0.607], ["C", 0.0021, 0.341, 0.6047], ["Si", 0.1662, 0.6671, 0.5629], ["Si", 0.333, 0.0003, 0.5635], ["Si", 0.1664, 0.1673, 0.5622], ["Si", 0.3329, 0.4999, 0.5633], ["Si", 0.4997, 0.8336, 0.5623], ["Si", 0.4996, 0.3343, 0.5631], ["Si", 0.6664, 0.6678, 0.5627], ["Si", 0.8343, 0.0004, 0.5619], ["Si", 0.6657, 0.1677, 0.562], ["Si", 0.8322, 0.5005, 0.5636], ["Si", 0.9995, 0.8334, 0.5634], ["Si", 0.0012, 0.3354, 0.5622], ["C", 0.1667, 0.5, 0.5487], ["C", 0.3333, 0.8333, 0.5487], ["C", 0.1667, 1.0, 0.5487], ["C", 0.3333, 0.3333, 0.5487], ["C", 0.5, 0.6667, 0.5487], ["C", 0.5, 0.1667, 0.5487], ["C", 0.6667, 0.5, 0.5487], ["C", 0.8333, 0.8333, 0.5487], ["C", 0.6667, 1.0, 0.5487], ["C", 0.8333, 0.3333, 0.5487], ["C", 0.0, 0.6667, 0.5487], ["C", 0.0, 0.1667, 0.5487], ["Si", 0.1667, 0.5, 0.5058], ["Si", 0.3333, 0.8333, 0.5058], ["Si", 0.1667, 1.0, 0.5058], ["Si", 0.3333, 0.3333, 0.5058], ["Si", 0.5, 0.6667, 0.5058], ["Si", 0.5, 0.1667, 0.5058], ["Si", 0.6667, 0.5, 0.5058], ["Si", 0.8333, 0.8333, 0.5058], ["Si", 0.6667, 1.0, 0.5058], ["Si", 0.8333, 0.3333, 0.5058], ["Si", 0.0, 0.6667, 0.5058], ["Si", 0.0, 0.1667, 0.5058], ["C", 0.1667, 0.6667, 0.4916], ["C", 0.3333, 0.0, 0.4916], ["C", 0.1667, 0.1667, 0.4916], ["C", 0.3333, 0.5, 0.4916], ["C", 0.5, 0.8333, 0.4916], ["C", 0.5, 0.3333, 0.4916], ["C", 0.6667, 0.6667, 0.4916], ["C", 0.8333, 0.0, 0.4916], ["C", 0.6667, 0.1667, 0.4916], ["C", 0.8333, 0.5, 0.4916], ["C", 0.0, 0.8333, 0.4916], ["C", 0.0, 0.3333, 0.4916], ["Si", 0.1667, 0.6667, 0.4489], ["Si", 0.3333, 0.0, 0.4489], ["Si", 0.1667, 0.1667, 0.4489], ["Si", 0.3333, 0.5, 0.4489], ["Si", 0.5, 0.8333, 0.4489], ["Si", 0.5, 0.3333, 0.4489], ["Si", 0.6667, 0.6667, 0.4489], ["Si", 0.8333, 0.0, 0.4489], ["Si", 0.6667, 0.1667, 0.4489], ["Si", 0.8333, 0.5, 0.4489], ["Si", 0.0, 0.8333, 0.4489], ["Si", 0.0, 0.3333, 0.4489], ["C", 1.0, 0.5, 0.4348], ["C", 0.1667, 0.8333, 0.4348], ["C", 0.0, 0.0, 0.4348], ["C", 0.1667, 0.3333, 0.4348], ["C", 0.3333, 0.6667, 0.4348], ["C", 0.3333, 0.1667, 0.4348], ["C", 0.5, 0.5, 0.4348], ["C", 0.6667, 0.8333, 0.4348], ["C", 0.5, 1.0, 0.4348], ["C", 0.6667, 0.3333, 0.4348], ["C", 0.8333, 0.6667, 0.4348], ["C", 0.8333, 0.1667, 0.4348], ["Si", 1.0, 0.5, 0.392], ["Si", 0.1667, 0.8333, 0.392], ["Si", 0.0, 0.0, 0.392], ["Si", 0.1667, 0.3333, 0.392], ["Si", 0.3333, 0.6667, 0.392], ["Si", 0.3333, 0.1667, 0.392], ["Si", 0.5, 0.5, 0.392], ["Si", 0.6667, 0.8333, 0.392], ["Si", 0.5, 1.0, 0.392], ["Si", 0.6667, 0.3333, 0.392], ["Si", 0.8333, 0.6667, 0.392], ["Si", 0.8333, 0.1667, 0.392], ["C", 0.1667, 0.6667, 0.3777], ["C", 0.3333, 0.0, 0.3777], ["C", 0.1667, 0.1667, 0.3777], ["C", 0.3333, 0.5, 0.3777], ["C", 0.5, 0.8333, 0.3777], ["C", 0.5, 0.3333, 0.3777], ["C", 0.6667, 0.6667, 0.3777], ["C", 0.8333, 0.0, 0.3777], ["C", 0.6667, 0.1667, 0.3777], ["C", 0.8333, 0.5, 0.3777], ["C", 0.0, 0.8333, 0.3777], ["C", 0.0, 0.3333, 0.3777], ["H", 0.1667, 0.6667, 0.3535], ["H", 0.3333, 0.0, 0.3535], ["H", 0.1667, 0.1667, 0.3535], ["H", 0.3333, 0.5, 0.3535], ["H", 0.5, 0.8333, 0.3535], ["H", 0.5, 0.3333, 0.3535], ["H", 0.6667, 0.6667, 0.3535], ["H", 0.8333, 0.0, 0.3535], ["H", 0.6667, 0.1667, 0.3535], ["H", 0.8333, 0.5, 0.3535], ["H", 0.0, 0.8333, 0.3535], ["H", 0.0, 0.3333, 0.3535], ["Si", 0.0021, 0.4985, 0.0022], ["Si", 0.1655, 0.8333, 0.9986], ["Si", 0.9989, 0.0021, 0.0011], ["Si", 0.1654, 0.3326, 0.001], ["Si", 0.3303, 0.6613, 0.9982], ["Si", 0.3359, 0.1636, 0.9972], ["Si", 0.4987, 0.498, 0.9997], ["Si", 0.6682, 0.8324, 0.9999], ["Si", 0.5, 0.9983, 0.9983], ["Si", 0.6727, 0.3313, 0.9992], ["Si", 0.8298, 0.6631, 0.0019], ["Si", 0.835, 0.1687, 0.0022], ["C", 0.1668, 0.6673, 0.0136], ["C", 0.3329, 0.9981, 0.0131], ["C", 0.1696, 0.1654, 0.0133], ["C", 0.333, 0.499, 0.0147], ["C", 0.4992, 0.8305, 0.0123], ["C", 0.5034, 0.3305, 0.0122], ["C", 0.665, 0.6658, 0.0147], ["C", 0.8326, 0.0004, 0.0147], ["C", 0.666, 0.1649, 0.0144], ["C", 0.834, 0.4977, 0.0146], ["C", 0.9986, 0.8332, 0.0136], ["C", 0.0004, 0.3332, 0.0161], ["Si", 0.1672, 0.6671, 0.0567], ["Si", 0.3332, 0.9998, 0.0562], ["Si", 0.1679, 0.1664, 0.0566], ["Si", 0.3334, 0.5003, 0.0569], ["Si", 0.4995, 0.8325, 0.0561], ["Si", 0.5005, 0.3322, 0.0561], ["Si", 0.6658, 0.6666, 0.0572], ["Si", 0.833, 1.0, 0.0574], ["Si", 0.6659, 0.1664, 0.057], ["Si", 0.8329, 0.4989, 0.0574], ["Si", 0.0002, 0.8337, 0.0569], ["Si", 0.0003, 0.3336, 0.058], ["C", 0.1667, 0.5, 0.071], ["C", 0.3333, 0.8333, 0.071], ["C", 0.1667, 1.0, 0.071], ["C", 0.3333, 0.3333, 0.071], ["C", 0.5, 0.6667, 0.071], ["C", 0.5, 0.1667, 0.071], ["C", 0.6667, 0.5, 0.071], ["C", 0.8333, 0.8333, 0.071], ["C", 0.6667, 1.0, 0.071], ["C", 0.8333, 0.3333, 0.071], ["C", 0.0, 0.6667, 0.071], ["C", 0.0, 0.1667, 0.071], ["Si", 0.1667, 0.5, 0.1139], ["Si", 0.3333, 0.8333, 0.1139], ["Si", 0.1667, 1.0, 0.1139], ["Si", 0.3333, 0.3333, 0.1139], ["Si", 0.5, 0.6667, 0.1139], ["Si", 0.5, 0.1667, 0.1139], ["Si", 0.6667, 0.5, 0.1139], ["Si", 0.8333, 0.8333, 0.1139], ["Si", 0.6667, 1.0, 0.1139], ["Si", 0.8333, 0.3333, 0.1139], ["Si", 0.0, 0.6667, 0.1139], ["Si", 0.0, 0.1667, 0.1139], ["C", 0.1667, 0.6667, 0.1281], ["C", 0.3333, 0.0, 0.1281], ["C", 0.1667, 0.1667, 0.1281], ["C", 0.3333, 0.5, 0.1281], ["C", 0.5, 0.8333, 0.1281], ["C", 0.5, 0.3333, 0.1281], ["C", 0.6667, 0.6667, 0.1281], ["C", 0.8333, 0.0, 0.1281], ["C", 0.6667, 0.1667, 0.1281], ["C", 0.8333, 0.5, 0.1281], ["C", 0.0, 0.8333, 0.1281], ["C", 0.0, 0.3333, 0.1281], ["Si", 0.1667, 0.6667, 0.1708], ["Si", 0.3333, 0.0, 0.1708], ["Si", 0.1667, 0.1667, 0.1708], ["Si", 0.3333, 0.5, 0.1708], ["Si", 0.5, 0.8333, 0.1708], ["Si", 0.5, 0.3333, 0.1708], ["Si", 0.6667, 0.6667, 0.1708], ["Si", 0.8333, 0.0, 0.1708], ["Si", 0.6667, 0.1667, 0.1708], ["Si", 0.8333, 0.5, 0.1708], ["Si", 0.0, 0.8333, 0.1708], ["Si", 0.0, 0.3333, 0.1708], ["C", 1.0, 0.5, 0.1849], ["C", 0.1667, 0.8333, 0.1849], ["C", 0.0, 0.0, 0.1849], ["C", 0.1667, 0.3333, 0.1849], ["C", 0.3333, 0.6667, 0.1849], ["C", 0.3333, 0.1667, 0.1849], ["C", 0.5, 0.5, 0.1849], ["C", 0.6667, 0.8333, 0.1849], ["C", 0.5, 1.0, 0.1849], ["C", 0.6667, 0.3333, 0.1849], ["C", 0.8333, 0.6667, 0.1849], ["C", 0.8333, 0.1667, 0.1849], ["Si", 1.0, 0.5, 0.2278], ["Si", 0.1667, 0.8333, 0.2278], ["Si", 0.0, 0.0, 0.2278], ["Si", 0.1667, 0.3333, 0.2278], ["Si", 0.3333, 0.6667, 0.2278], ["Si", 0.3333, 0.1667, 0.2278], ["Si", 0.5, 0.5, 0.2278], ["Si", 0.6667, 0.8333, 0.2278], ["Si", 0.5, 1.0, 0.2278], ["Si", 0.6667, 0.3333, 0.2278], ["Si", 0.8333, 0.6667, 0.2278], ["Si", 0.8333, 0.1667, 0.2278], ["C", 0.1667, 0.6667, 0.242], ["C", 0.3333, 0.0, 0.242], ["C", 0.1667, 0.1667, 0.242], ["C", 0.3333, 0.5, 0.242], ["C", 0.5, 0.8333, 0.242], ["C", 0.5, 0.3333, 0.242], ["C", 0.6667, 0.6667, 0.242], ["C", 0.8333, 0.0, 0.242], ["C", 0.6667, 0.1667, 0.242], ["C", 0.8333, 0.5, 0.242], ["C", 0.0, 0.8333, 0.242], ["C", 0.0, 0.3333, 0.242], ["H", 0.1667, 0.6667, 0.2662], ["H", 0.3333, 0.0, 0.2662], ["H", 0.1667, 0.1667, 0.2662], ["H", 0.3333, 0.5, 0.2662], ["H", 0.5, 0.8333, 0.2662], ["H", 0.5, 0.3333, 0.2662], ["H", 0.6667, 0.6667, 0.2662], ["H", 0.8333, 0.0, 0.2662], ["H", 0.6667, 0.1667, 0.2662], ["H", 0.8333, 0.5, 0.2662], ["H", 0.0, 0.8333, 0.2662], ["H", 0.0, 0.3333, 0.2662], ["Si", 0.3123, 0.9435, 0.8853], ["Lu", 0.2978, 0.006, 0.8038], ["O", 0.2957, 0.3203, 0.7046], ["O", 0.8939, 0.331, 0.9122], ["O", 0.6937, 0.8434, 0.9626], ["O", 0.8552, 0.3041, 0.761], ["O", 0.9224, 0.0742, 0.7897], ["O", 0.6204, 0.0608, 0.778], ["O", 0.984, 0.007, 0.9633], ["O", 0.1794, 0.3604, 0.8599], ["O", 0.1058, 0.7976, 0.81], ["Lu", 0.2795, 0.2185, 0.8627], ["O", 0.2642, 0.5652, 0.9026], ["Si", 0.6234, 0.4864, 0.742], ["O", 0.9914, 0.4825, 0.9639], ["O", 0.3426, 0.6484, 0.8459], ["Lu", 0.1647, 0.6302, 0.8149], ["O", 0.5998, 0.075, 0.8394], ["O", 0.0725, 0.0206, 0.875], ["O", 0.4615, 0.0593, 0.7092], ["O", 0.4922, 0.4931, 0.9638], ["O", 0.3899, 0.8321, 0.7976], ["Si", 0.1382, 0.9241, 0.7262], ["O", 0.8639, 0.0775, 0.8443], ["O", 0.0397, 0.1773, 0.7053], ["O", 0.1765, 0.244, 0.7618], ["O", 0.6584, 0.8817, 0.8127], ["Lu", 0.6455, 0.1666, 0.7371], ["O", 0.7543, 0.5707, 0.7643], ["O", 0.0301, 0.5977, 0.8526], ["Lu", 0.9799, 0.668, 0.69], ["O", 0.6553, 0.5757, 0.9144], ["O", 0.3877, 0.7003, 0.7187], ["O", 0.1965, 0.2402, 0.9105], ["O", 0.4499, 0.9329, 0.8964], ["O", 0.1403, 0.3068, 0.6568], ["O", 0.9252, 0.4719, 0.7152], ["O", 0.0484, 0.5858, 0.7706], ["Si", 0.8631, 0.331, 0.9477], ["Si", 0.553, 0.8891, 0.7855], ["Lu", 0.988, 0.1744, 0.8862], ["O", 0.8086, 0.678, 0.6592], ["O", 0.4497, 0.4928, 0.8744], ["Si", 0.657, 0.6205, 0.6805], ["O", 0.1543, 0.8145, 0.6578], ["Lu", 0.529, 0.8645, 0.8577], ["O", 0.1118, 0.4147, 0.731], ["O", 0.6874, 0.8833, 0.6551], ["O", 0.5544, 0.3115, 0.7411], ["O", 0.1841, 0.156, 0.8157], ["Lu", 0.84, 0.4606, 0.8767], ["Si", 0.3032, 0.52, 0.8702], ["O", 0.8444, 0.1888, 0.9652], ["Si", 0.1538, 0.1618, 0.6785], ["Lu", 0.1464, 0.0235, 0.9267], ["O", 0.8331, 0.0355, 0.9164], ["Lu", 0.9685, 0.326, 0.6858], ["O", 0.3067, 0.19, 0.656], ["O", 0.1752, 0.7983, 0.7156], ["O", 0.9937, 0.5009, 0.6569], ["O", 0.1557, 0.8305, 0.9616], ["Si", 0.1689, 0.2959, 0.7284], ["O", 0.6404, 0.7315, 0.7027], ["O", 0.63, 0.3094, 0.6581], ["Lu", 0.5194, 0.155, 0.9298], ["O", 0.3423, 0.1007, 0.8983], ["Si", 0.5945, 0.2195, 0.8483], ["O", 0.0652, 0.343, 0.804], ["Si", 0.0971, 0.213, 0.7948], ["O", 0.1598, 0.8323, 0.9013], ["O", 0.6402, 0.7698, 0.8755], ["O", 0.3399, 0.156, 0.9595], ["O", 0.918, 0.599, 0.9164], ["O", 0.7623, 0.61, 0.8621], ["Lu", 0.0122, 0.8007, 0.8541], ["O", 0.2791, 0.9248, 0.85], ["O", 0.5231, 0.5266, 0.6574], ["O", 0.3357, 0.6855, 0.6559], ["O", 0.7376, 0.0939, 0.7023], ["O", 0.8125, 0.6427, 0.9658], ["Si", 0.8152, 0.6545, 0.9301], ["O", 0.7056, 0.3275, 0.9595], ["Lu", 0.9519, 0.7525, 0.7748], ["Si", 0.6921, 0.0282, 0.6691], ["O", 0.9609, 0.8139, 0.7259], ["O", 0.6187, 0.2655, 0.8841], ["O", 0.7513, 0.3427, 0.8331], ["O", 0.508, 0.0108, 0.962], ["O", 0.6716, 0.5108, 0.7044], ["Si", 0.5228, 0.6939, 0.7308], ["O", 0.309, 0.6448, 0.9615], ["O", 0.4493, 0.2092, 0.8339], ["O", 0.8884, 0.8411, 0.8172], ["O", 0.1951, 0.0564, 0.7022], ["O", 0.1511, 0.3308, 0.965], ["Si", 0.631, 0.6173, 0.8796], ["O", 0.5916, 0.8148, 0.7578], ["O", 0.8858, 0.8281, 0.9227], ["O", 0.827, 0.1684, 0.6516], ["O", 0.1819, 0.9656, 0.7613], ["Lu", 0.3537, 0.8354, 0.6898], ["Si", 0.8379, 0.9583, 0.8183], ["Lu", 0.1536, 0.6665, 0.9319], ["O", 0.0235, 0.0284, 0.6567], ["Lu", 0.318, 0.4447, 0.9363], ["O", 0.5037, 0.5406, 0.7442], ["Si", 0.834, 0.9316, 0.9413], ["Lu", 0.4615, 0.2457, 0.6937], ["O", 0.5347, 0.0036, 0.6558], ["Si", 0.9893, 0.4521, 0.7477], ["Lu", 0.8189, 0.2173, 0.8072]]}, "structure_after_r2scan": {"lattice_angstrom": [[9.228, 5.328, 0.0], [-9.228, 5.328, 0.0], [0.0, 0.0, 44.221]], "sites_fractional": [["Si", 0.9989, 0.5024, 0.6201], ["Si", 0.1626, 0.8279, 0.6217], ["Si", 0.0034, 0.0047, 0.6198], ["Si", 0.1639, 0.3305, 0.6198], ["Si", 0.3321, 0.6684, 0.6202], ["Si", 0.3279, 0.1703, 0.6189], ["Si", 0.5013, 0.5042, 0.6204], ["Si", 0.6682, 0.8427, 0.618], ["Si", 0.5029, 0.0006, 0.6185], ["Si", 0.6576, 0.3286, 0.6223], ["Si", 0.8292, 0.6712, 0.6197], ["Si", 0.8342, 0.1703, 0.6145], ["C", 0.1647, 0.6662, 0.6052], ["C", 0.3323, 0.0008, 0.6079], ["C", 0.1648, 0.1679, 0.6039], ["C", 0.3323, 0.4995, 0.607], ["C", 0.4991, 0.8344, 0.6044], ["C", 0.4976, 0.3357, 0.6061], ["C", 0.6652, 0.672, 0.6057], ["C", 0.837, 0.0033, 0.604], ["C", 0.6649, 0.1689, 0.6044], ["C", 0.8281, 0.5006, 0.6077], ["C", 0.9987, 0.8343, 0.6066], ["C", 0.0016, 0.3378, 0.605], ["Si", 0.1661, 0.6665, 0.563], ["Si", 0.333, 0.9996, 0.5635], ["Si", 0.1663, 0.167, 0.5622], ["Si", 0.333, 0.4993, 0.5635], ["Si", 0.4996, 0.8333, 0.5624], ["Si", 0.4996, 0.3339, 0.5632], ["Si", 0.6662, 0.6676, 0.5627], ["Si", 0.8344, 0.0, 0.5619], ["Si", 0.6656, 0.1673, 0.5622], ["Si", 0.8321, 0.4999, 0.5637], ["Si", 0.9999, 0.8332, 0.5633], ["Si", 0.0013, 0.3349, 0.5624], ["C", 0.1667, 0.5, 0.5487], ["C", 0.3333, 0.8333, 0.5487], ["C", 0.1667, 1.0, 0.5487], ["C", 0.3333, 0.3333, 0.5487], ["C", 0.5, 0.6667, 0.5487], ["C", 0.5, 0.1667, 0.5487], ["C", 0.6667, 0.5, 0.5487], ["C", 0.8333, 0.8333, 0.5487], ["C", 0.6667, 1.0, 0.5487], ["C", 0.8333, 0.3333, 0.5487], ["C", 0.0, 0.6667, 0.5487], ["C", 0.0, 0.1667, 0.5487], ["Si", 0.1667, 0.5, 0.5058], ["Si", 0.3333, 0.8333, 0.5058], ["Si", 0.1667, 1.0, 0.5058], ["Si", 0.3333, 0.3333, 0.5058], ["Si", 0.5, 0.6667, 0.5058], ["Si", 0.5, 0.1667, 0.5058], ["Si", 0.6667, 0.5, 0.5058], ["Si", 0.8333, 0.8333, 0.5058], ["Si", 0.6667, 1.0, 0.5058], ["Si", 0.8333, 0.3333, 0.5058], ["Si", 0.0, 0.6667, 0.5058], ["Si", 0.0, 0.1667, 0.5058], ["C", 0.1667, 0.6667, 0.4916], ["C", 0.3333, 0.0, 0.4916], ["C", 0.1667, 0.1667, 0.4916], ["C", 0.3333, 0.5, 0.4916], ["C", 0.5, 0.8333, 0.4916], ["C", 0.5, 0.3333, 0.4916], ["C", 0.6667, 0.6667, 0.4916], ["C", 0.8333, 0.0, 0.4916], ["C", 0.6667, 0.1667, 0.4916], ["C", 0.8333, 0.5, 0.4916], ["C", 0.0, 0.8333, 0.4916], ["C", 0.0, 0.3333, 0.4916], ["Si", 0.1667, 0.6667, 0.4489], ["Si", 0.3333, 0.0, 0.4489], ["Si", 0.1667, 0.1667, 0.4489], ["Si", 0.3333, 0.5, 0.4489], ["Si", 0.5, 0.8333, 0.4489], ["Si", 0.5, 0.3333, 0.4489], ["Si", 0.6667, 0.6667, 0.4489], ["Si", 0.8333, 0.0, 0.4489], ["Si", 0.6667, 0.1667, 0.4489], ["Si", 0.8333, 0.5, 0.4489], ["Si", 0.0, 0.8333, 0.4489], ["Si", 0.0, 0.3333, 0.4489], ["C", 1.0, 0.5, 0.4348], ["C", 0.1667, 0.8333, 0.4348], ["C", 0.0, 0.0, 0.4348], ["C", 0.1667, 0.3333, 0.4348], ["C", 0.3333, 0.6667, 0.4348], ["C", 0.3333, 0.1667, 0.4348], ["C", 0.5, 0.5, 0.4348], ["C", 0.6667, 0.8333, 0.4348], ["C", 0.5, 1.0, 0.4348], ["C", 0.6667, 0.3333, 0.4348], ["C", 0.8333, 0.6667, 0.4348], ["C", 0.8333, 0.1667, 0.4348], ["Si", 1.0, 0.5, 0.392], ["Si", 0.1667, 0.8333, 0.392], ["Si", 0.0, 0.0, 0.392], ["Si", 0.1667, 0.3333, 0.392], ["Si", 0.3333, 0.6667, 0.392], ["Si", 0.3333, 0.1667, 0.392], ["Si", 0.5, 0.5, 0.392], ["Si", 0.6667, 0.8333, 0.392], ["Si", 0.5, 1.0, 0.392], ["Si", 0.6667, 0.3333, 0.392], ["Si", 0.8333, 0.6667, 0.392], ["Si", 0.8333, 0.1667, 0.392], ["C", 0.1667, 0.6667, 0.3777], ["C", 0.3333, 0.0, 0.3777], ["C", 0.1667, 0.1667, 0.3777], ["C", 0.3333, 0.5, 0.3777], ["C", 0.5, 0.8333, 0.3777], ["C", 0.5, 0.3333, 0.3777], ["C", 0.6667, 0.6667, 0.3777], ["C", 0.8333, 0.0, 0.3777], ["C", 0.6667, 0.1667, 0.3777], ["C", 0.8333, 0.5, 0.3777], ["C", 0.0, 0.8333, 0.3777], ["C", 0.0, 0.3333, 0.3777], ["H", 0.1667, 0.6667, 0.3535], ["H", 0.3333, 0.0, 0.3535], ["H", 0.1667, 0.1667, 0.3535], ["H", 0.3333, 0.5, 0.3535], ["H", 0.5, 0.8333, 0.3535], ["H", 0.5, 0.3333, 0.3535], ["H", 0.6667, 0.6667, 0.3535], ["H", 0.8333, 0.0, 0.3535], ["H", 0.6667, 0.1667, 0.3535], ["H", 0.8333, 0.5, 0.3535], ["H", 0.0, 0.8333, 0.3535], ["H", 0.0, 0.3333, 0.3535], ["Si", 0.0034, 0.498, 0.0026], ["Si", 0.1663, 0.8315, 0.9984], ["Si", 0.9993, 0.0004, 0.0012], ["Si", 0.1651, 0.3312, 0.0011], ["Si", 0.3318, 0.6602, 0.9981], ["Si", 0.3361, 0.1636, 0.9981], ["Si", 0.4996, 0.4968, 0.9998], ["Si", 0.6694, 0.8315, 0.0], ["Si", 0.5012, 0.9985, 0.9981], ["Si", 0.6751, 0.3321, 0.0002], ["Si", 0.8303, 0.6618, 0.002], ["Si", 0.8355, 0.1673, 0.0026], ["C", 0.1684, 0.6667, 0.0136], ["C", 0.3334, 0.997, 0.0131], ["C", 0.1693, 0.1643, 0.0137], ["C", 0.3337, 0.4978, 0.0147], ["C", 0.5004, 0.8305, 0.0121], ["C", 0.5046, 0.3302, 0.0127], ["C", 0.6658, 0.6648, 0.0148], ["C", 0.8335, 0.9994, 0.0149], ["C", 0.6667, 0.164, 0.0146], ["C", 0.8361, 0.4981, 0.0151], ["C", 0.9994, 0.832, 0.0135], ["C", 0.0009, 0.3323, 0.0164], ["Si", 0.1674, 0.667, 0.0566], ["Si", 0.3332, 0.9994, 0.0561], ["Si", 0.1677, 0.1661, 0.0566], ["Si", 0.3335, 0.5001, 0.0568], ["Si", 0.4997, 0.8324, 0.0559], ["Si", 0.5008, 0.3322, 0.0563], ["Si", 0.6658, 0.6664, 0.0571], ["Si", 0.8331, 0.9998, 0.0573], ["Si", 0.6659, 0.1661, 0.0571], ["Si", 0.8332, 0.499, 0.0575], ["Si", 0.0003, 0.8334, 0.0567], ["Si", 0.0004, 0.3334, 0.058], ["C", 0.1667, 0.5, 0.071], ["C", 0.3333, 0.8333, 0.071], ["C", 0.1667, 1.0, 0.071], ["C", 0.3333, 0.3333, 0.071], ["C", 0.5, 0.6667, 0.071], ["C", 0.5, 0.1667, 0.071], ["C", 0.6667, 0.5, 0.071], ["C", 0.8333, 0.8333, 0.071], ["C", 0.6667, 1.0, 0.071], ["C", 0.8333, 0.3333, 0.071], ["C", 0.0, 0.6667, 0.071], ["C", 0.0, 0.1667, 0.071], ["Si", 0.1667, 0.5, 0.1139], ["Si", 0.3333, 0.8333, 0.1139], ["Si", 0.1667, 1.0, 0.1139], ["Si", 0.3333, 0.3333, 0.1139], ["Si", 0.5, 0.6667, 0.1139], ["Si", 0.5, 0.1667, 0.1139], ["Si", 0.6667, 0.5, 0.1139], ["Si", 0.8333, 0.8333, 0.1139], ["Si", 0.6667, 1.0, 0.1139], ["Si", 0.8333, 0.3333, 0.1139], ["Si", 0.0, 0.6667, 0.1139], ["Si", 0.0, 0.1667, 0.1139], ["C", 0.1667, 0.6667, 0.1281], ["C", 0.3333, 0.0, 0.1281], ["C", 0.1667, 0.1667, 0.1281], ["C", 0.3333, 0.5, 0.1281], ["C", 0.5, 0.8333, 0.1281], ["C", 0.5, 0.3333, 0.1281], ["C", 0.6667, 0.6667, 0.1281], ["C", 0.8333, 0.0, 0.1281], ["C", 0.6667, 0.1667, 0.1281], ["C", 0.8333, 0.5, 0.1281], ["C", 0.0, 0.8333, 0.1281], ["C", 0.0, 0.3333, 0.1281], ["Si", 0.1667, 0.6667, 0.1708], ["Si", 0.3333, 0.0, 0.1708], ["Si", 0.1667, 0.1667, 0.1708], ["Si", 0.3333, 0.5, 0.1708], ["Si", 0.5, 0.8333, 0.1708], ["Si", 0.5, 0.3333, 0.1708], ["Si", 0.6667, 0.6667, 0.1708], ["Si", 0.8333, 0.0, 0.1708], ["Si", 0.6667, 0.1667, 0.1708], ["Si", 0.8333, 0.5, 0.1708], ["Si", 0.0, 0.8333, 0.1708], ["Si", 0.0, 0.3333, 0.1708], ["C", 1.0, 0.5, 0.1849], ["C", 0.1667, 0.8333, 0.1849], ["C", 0.0, 0.0, 0.1849], ["C", 0.1667, 0.3333, 0.1849], ["C", 0.3333, 0.6667, 0.1849], ["C", 0.3333, 0.1667, 0.1849], ["C", 0.5, 0.5, 0.1849], ["C", 0.6667, 0.8333, 0.1849], ["C", 0.5, 1.0, 0.1849], ["C", 0.6667, 0.3333, 0.1849], ["C", 0.8333, 0.6667, 0.1849], ["C", 0.8333, 0.1667, 0.1849], ["Si", 1.0, 0.5, 0.2278], ["Si", 0.1667, 0.8333, 0.2278], ["Si", 0.0, 0.0, 0.2278], ["Si", 0.1667, 0.3333, 0.2278], ["Si", 0.3333, 0.6667, 0.2278], ["Si", 0.3333, 0.1667, 0.2278], ["Si", 0.5, 0.5, 0.2278], ["Si", 0.6667, 0.8333, 0.2278], ["Si", 0.5, 1.0, 0.2278], ["Si", 0.6667, 0.3333, 0.2278], ["Si", 0.8333, 0.6667, 0.2278], ["Si", 0.8333, 0.1667, 0.2278], ["C", 0.1667, 0.6667, 0.242], ["C", 0.3333, 0.0, 0.242], ["C", 0.1667, 0.1667, 0.242], ["C", 0.3333, 0.5, 0.242], ["C", 0.5, 0.8333, 0.242], ["C", 0.5, 0.3333, 0.242], ["C", 0.6667, 0.6667, 0.242], ["C", 0.8333, 0.0, 0.242], ["C", 0.6667, 0.1667, 0.242], ["C", 0.8333, 0.5, 0.242], ["C", 0.0, 0.8333, 0.242], ["C", 0.0, 0.3333, 0.242], ["H", 0.1667, 0.6667, 0.2662], ["H", 0.3333, 0.0, 0.2662], ["H", 0.1667, 0.1667, 0.2662], ["H", 0.3333, 0.5, 0.2662], ["H", 0.5, 0.8333, 0.2662], ["H", 0.5, 0.3333, 0.2662], ["H", 0.6667, 0.6667, 0.2662], ["H", 0.8333, 0.0, 0.2662], ["H", 0.6667, 0.1667, 0.2662], ["H", 0.8333, 0.5, 0.2662], ["H", 0.0, 0.8333, 0.2662], ["H", 0.0, 0.3333, 0.2662], ["Si", 0.3088, 0.922, 0.8852], ["Lu", 0.3033, 0.9964, 0.8035], ["O", 0.2977, 0.3077, 0.7044], ["O", 0.8986, 0.3283, 0.9132], ["O", 0.6955, 0.8414, 0.9629], ["O", 0.8572, 0.2885, 0.7619], ["O", 0.9319, 0.0553, 0.7883], ["O", 0.6166, 0.0482, 0.7789], ["O", 0.9852, 0.0021, 0.9633], ["O", 0.1846, 0.333, 0.8592], ["O", 0.1163, 0.783, 0.8101], ["Lu", 0.2842, 0.1907, 0.8626], ["O", 0.2608, 0.538, 0.9017], ["Si", 0.6377, 0.4848, 0.7403], ["O", 0.9949, 0.4814, 0.9643], ["O", 0.3411, 0.6179, 0.8446], ["Lu", 0.1675, 0.6101, 0.8149], ["O", 0.6044, 0.0572, 0.8416], ["O", 0.0705, 0.0029, 0.8759], ["O", 0.459, 0.0416, 0.7113], ["O", 0.4925, 0.4883, 0.9639], ["O", 0.3978, 0.8146, 0.8004], ["Si", 0.1365, 0.9113, 0.726], ["O", 0.8726, 0.0601, 0.8429], ["O", 0.0417, 0.1659, 0.7054], ["O", 0.1856, 0.2316, 0.7615], ["O", 0.6677, 0.8697, 0.8107], ["Lu", 0.6483, 0.1564, 0.7376], ["O", 0.7595, 0.556, 0.765], ["O", 0.0382, 0.5853, 0.8531], ["Lu", 0.9706, 0.6515, 0.6901], ["O", 0.656, 0.563, 0.9146], ["O", 0.3801, 0.6813, 0.7187], ["O", 0.2002, 0.2199, 0.911], ["O", 0.4227, 0.8723, 0.8924], ["O", 0.1415, 0.3011, 0.657], ["O", 0.9257, 0.4566, 0.7159], ["O", 0.0501, 0.5692, 0.771], ["Si", 0.867, 0.3299, 0.9484], ["Si", 0.5562, 0.8764, 0.7852], ["Lu", 0.9938, 0.1552, 0.8853], ["O", 0.8132, 0.6812, 0.6583], ["O", 0.4532, 0.4712, 0.8744], ["Si", 0.6639, 0.6214, 0.6798], ["O", 0.151, 0.8064, 0.6581], ["Lu", 0.5257, 0.8362, 0.855], ["O", 0.1137, 0.4, 0.732], ["O", 0.6863, 0.8804, 0.655], ["O", 0.567, 0.3098, 0.7372], ["O", 0.1907, 0.1364, 0.8149], ["Lu", 0.8485, 0.4478, 0.8775], ["Si", 0.3047, 0.4937, 0.8697], ["O", 0.8448, 0.1866, 0.9656], ["Si", 0.1542, 0.1528, 0.6781], ["Lu", 0.1452, 0.0029, 0.9276], ["O", 0.8348, 0.0297, 0.9164], ["Lu", 0.972, 0.3175, 0.6856], ["O", 0.3049, 0.1815, 0.6556], ["O", 0.1688, 0.7814, 0.7157], ["O", 0.9919, 0.4928, 0.6573], ["O", 0.1581, 0.8261, 0.9612], ["Si", 0.1716, 0.2828, 0.7285], ["O", 0.6383, 0.7282, 0.7014], ["O", 0.6277, 0.3033, 0.6584], ["Lu", 0.5217, 0.17, 0.9328], ["O", 0.3482, 0.0777, 0.9007], ["Si", 0.6025, 0.2045, 0.8491], ["O", 0.0687, 0.3227, 0.804], ["Si", 0.1037, 0.1953, 0.7944], ["O", 0.1527, 0.8151, 0.9006], ["O", 0.6418, 0.7496, 0.874], ["O", 0.3403, 0.1591, 0.9605], ["O", 0.9184, 0.5898, 0.9169], ["O", 0.7648, 0.5904, 0.8624], ["Lu", 0.0156, 0.7867, 0.8541], ["O", 0.2703, 0.9367, 0.8508], ["O", 0.5282, 0.5217, 0.6578], ["O", 0.3391, 0.68, 0.6559], ["O", 0.7388, 0.0867, 0.7025], ["O", 0.8114, 0.6366, 0.966], ["Si", 0.8159, 0.646, 0.9303], ["O", 0.7116, 0.3307, 0.9606], ["Lu", 0.9603, 0.7359, 0.775], ["Si", 0.6905, 0.0236, 0.6692], ["O", 0.9597, 0.8046, 0.7268], ["O", 0.6222, 0.2536, 0.8849], ["O", 0.7625, 0.3244, 0.8344], ["O", 0.5097, 0.0153, 0.9617], ["O", 0.7035, 0.5306, 0.7043], ["Si", 0.5213, 0.6827, 0.7296], ["O", 0.3117, 0.6422, 0.9615], ["O", 0.4629, 0.1998, 0.8333], ["O", 0.8922, 0.8216, 0.8168], ["O", 0.1955, 0.0431, 0.7016], ["O", 0.15, 0.3274, 0.9652], ["Si", 0.6327, 0.5978, 0.8792], ["O", 0.5883, 0.8052, 0.7563], ["O", 0.8845, 0.8195, 0.9232], ["O", 0.8247, 0.1644, 0.652], ["O", 0.1862, 0.9525, 0.7608], ["Lu", 0.349, 0.8221, 0.69], ["Si", 0.8459, 0.942, 0.8168], ["Lu", 0.1602, 0.6562, 0.9312], ["O", 0.0226, 0.0224, 0.6564], ["Lu", 0.3158, 0.4242, 0.936], ["O", 0.5143, 0.5342, 0.7426], ["Si", 0.835, 0.9259, 0.9413], ["Lu", 0.4547, 0.2222, 0.6933], ["O", 0.5328, 0.0004, 0.6564], ["Si", 0.9904, 0.4357, 0.7481], ["Lu", 0.8222, 0.1973, 0.8078]]}, "definitions": "The barrier for holes is the channel's valence edge less the insulator's, and that for electrons is the insulator's conduction edge less the channel's. By our own rule, the glass's valence edge passes over one filled level for every 20 anions, which in oxides usually puts it 0.2 to 0.7 eV under the highest, and with nitrogen can put it further. Its conduction edge passes over up to as many empty levels that are spread over fewer than ten atoms.", "run_times": ["r²SCAN and HSE06 on the channel's crystal (8 atoms): 8 s on 16 vCPUs (Intel Xeon).", "melt, quench and vibrations of the glass with PET-MAD, 6 runs (110 atoms): 1,744 to 3,877 s each on 4 vCPUs (AMD EPYC).", "r²SCAN relaxation of the glass in the DFT code, 6 runs (110 atoms): 116 to 485 s each on 16 vCPUs (AMD EPYC, Intel Xeon).", "levels of the glass in the DFT code, once with HSE06 and twice with dielectric-dependent PBE0, 6 runs (110 atoms): 393 to 853 s each on 16 vCPUs (AMD EPYC, Intel Xeon).", "melt and quench of the insulator on the channel with PET-MAD, 10 runs (279 atoms): 1,204 to 2,009 s each on 16 vCPUs (AMD EPYC).", "r²SCAN relaxation of the stack in the DFT code, 10 runs (375 atoms): 224 to 654 s each on 16 vCPUs (AMD EPYC, Intel Xeon)."]}